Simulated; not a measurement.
{"material": "amorphous Zn₀.₈Al₀.₂O₁.₁ on GaN", "family": "amorphous insulators on GaN and silicon carbide", "design": {"channel": "GaN", "host": "Zn", "guest": "Al", "share": 0.2, "nitrogen": 0}, "what": "one cell of amorphous Zn₀.₈Al₀.₂O₁.₁", "formula": "Al14Zn56O77", "method": "Quenched from the melt with the learned potential PET-MAD, which also gave the vibrations, and relaxed with its cell in r²SCAN (our DFT code). The gap with vibrations is from one snapshot, so its difference from the gap at rest is noisy. A gap is at Γ. It passes over one filled level for every 20 anions, and up to as many empty ones that are spread over fewer than ten atoms. The optical permittivity is from r²SCAN in VASP.", "check_against_measurements": {"summary": "Barriers for holes were compared with 18 photoemission values from three groups, mostly of simple oxides on GaN. A change of insulator within one group's values was 0.63 eV off, against 1.03 eV for predicting no change, but among the metal oxides alone it was hardly better than predicting no change. Barriers for electrons failed the same check (1.6 eV off, no better than no change), and oxynitrides, the interface's own dipole and the other properties are unchecked.", "properties": {"barrier for holes": {"bar": "missed, with an error in a change of 0.63 eV, where 0.5 was allowed and predicting no change gives 1.03", "least_change_taken_as_resolved": "0.65 eV"}}, "failed": {"barrier for electrons": "an error in a change of 1.63 eV, against a bar of 0.50 and 1.60 for predicting no change"}}, "known_limit": "Against 12 measured cases on GaN and SiC, ten of this method's conduction edges were within about 0.8 eV, as often high as low. MgO's was about 3 eV too low, and that of an oxide of Al and Ti 1.5 eV too high. So a change in the barrier for electrons between insulators was no better than predicting none.", "caveats": ["By our own rule, a cell is partly crystallised if its cations' strongest Bragg peak is over half a perfect crystal's. Glassy ones have 0.15 to 0.4 of it, and some lie between.", "The hybrid's gaps of these glasses can miss those of real films by about 2 eV either way. Silica's is 9.9 eV against a measured 8.9 (Afanas'ev and Stesmans, 2000), and MgO's barriers on GaN are 2.3 eV for holes and 0.1 for electrons, against a measured 1.2 and 2.8 (Supardan and colleagues, 2019)."], "quench_ps": 15.6, "partly_crystallised": false, "density_g_cm3": 4.505, "optical_permittivity_zz": 3.465, "gap_ev": {"r2scan": 1.709, "hse06": 2.935, "dielectric_dependent_pbe0": 4.038, "dielectric_dependent_pbe0_with_vibrations": 3.913}, "cations": {"Al": {"anions_around": 4.0, "median_bond_angstrom": 1.766}, "Zn": {"anions_around": 3.857, "median_bond_angstrom": 1.97}}, "largest_force_left_ev_angstrom": 0.034, "structure_from_learned_potential": {"lattice_angstrom": [[12.526, 0.0, 0.0], [0.0, 12.526, 0.0], [0.0, 0.0, 12.526]], "sites_fractional": [["Zn", 0.5681, 0.2459, 0.8212], ["Zn", 0.9361, 0.8305, 0.2187], ["O", 0.5769, 0.3981, 0.0691], ["O", 0.7439, 0.5167, 0.777], ["O", 0.9543, 0.5493, 0.9497], ["O", 0.8088, 0.4491, 0.5587], ["O", 0.5616, 0.7208, 0.8591], ["O", 0.2414, 0.3653, 0.4669], ["Zn", 0.3215, 0.0996, 0.466], ["O", 0.8807, 0.8698, 0.5824], ["O", 0.6654, 0.9608, 0.8427], ["Zn", 0.1875, 0.5452, 0.492], ["O", 0.1401, 0.1135, 0.0976], ["Zn", 0.1157, 0.6657, 0.7245], ["O", 0.4389, 0.9664, 0.9223], ["O", 0.9959, 0.4086, 0.3591], ["O", 0.4229, 0.6098, 0.6979], ["Zn", 0.936, 0.5023, 0.6359], ["Zn", 0.3768, 0.037, 0.8013], ["Al", 0.1053, 0.979, 0.1251], ["Zn", 0.1968, 0.1186, 0.9606], ["O", 0.2468, 0.57, 0.1956], ["Zn", 0.4087, 0.6799, 0.8347], ["O", 0.4504, 0.769, 0.5351], ["Al", 0.2315, 0.7874, 0.9851], ["O", 0.5834, 0.8042, 0.0622], ["O", 0.4544, 0.3605, 0.8328], ["O", 0.0853, 0.6178, 0.3953], ["Zn", 0.7249, 0.8573, 0.5872], ["Zn", 0.9759, 0.2537, 0.6895], ["Zn", 0.4271, 0.0569, 0.2638], ["Al", 0.5497, 0.7126, 0.4516], ["Zn", 0.8625, 0.4486, 0.8573], ["O", 0.3345, 0.1592, 0.9136], ["Zn", 0.6045, 0.0244, 0.7179], ["Zn", 0.481, 0.4645, 0.1873], ["O", 0.7835, 0.2468, 0.3758], ["O", 0.8104, 0.3832, 0.9899], ["O", 0.6367, 0.2852, 0.6863], ["O", 0.4755, 0.7149, 0.3323], ["Zn", 0.0671, 0.9136, 0.8818], ["Al", 0.7194, 0.8287, 0.0762], ["O", 0.4353, 0.0006, 0.4245], ["O", 0.973, 0.5692, 0.1932], ["Al", 0.1212, 0.7513, 0.3645], ["O", 0.7082, 0.5822, 0.0097], ["Zn", 0.4871, 0.7755, 0.1825], ["Zn", 0.3121, 0.3267, 0.3274], ["Al", 0.3177, 0.3251, 0.5773], ["Zn", 0.4655, 0.4857, 0.4643], ["O", 0.3808, 0.2036, 0.5555], ["Zn", 0.034, 0.1397, 0.4734], ["O", 0.1773, 0.3493, 0.2287], ["O", 0.8544, 0.1325, 0.9436], ["Zn", 0.6686, 0.0647, 0.1868], ["Al", 0.044, 0.3118, 0.2628], ["O", 0.1735, 0.0706, 0.514], ["Zn", 0.1104, 0.6461, 0.1526], ["Al", 0.7087, 0.4533, 0.0612], ["Zn", 0.2731, 0.8508, 0.2134], ["O", 0.9155, 0.9418, 0.8728], ["Zn", 0.9516, 0.0885, 0.8262], ["O", 0.1556, 0.9029, 0.0149], ["Zn", 0.8036, 0.0967, 0.3835], ["Zn", 0.5152, 0.2302, 0.6145], ["O", 0.3555, 0.4033, 0.0966], ["Zn", 0.1505, 0.9747, 0.3985], ["O", 0.7967, 0.7868, 0.9675], ["O", 0.332, 0.5871, 0.4838], ["Zn", 0.3529, 0.6168, 0.0819], ["O", 0.6888, 0.0043, 0.3296], ["O", 0.2611, 0.767, 0.3535], ["O", 0.9691, 0.9546, 0.1358], ["Zn", 0.7347, 0.8462, 0.3277], ["Zn", 0.4421, 0.4247, 0.9728], ["Zn", 0.7898, 0.865, 0.8304], ["Zn", 0.9625, 0.4516, 0.085], ["Al", 0.0989, 0.5591, 0.941], ["O", 0.0874, 0.4806, 0.5863], ["O", 0.4166, 0.5747, 0.947], ["Zn", 0.3261, 0.2698, 0.8158], ["Zn", 0.1924, 0.1482, 0.2386], ["O", 0.5182, 0.1173, 0.1512], ["Zn", 0.7914, 0.3212, 0.244], ["O", 0.1396, 0.6789, 0.0002], ["Zn", 0.8588, 0.3334, 0.4686], ["Zn", 0.4443, 0.468, 0.7268], ["Zn", 0.7055, 0.0734, 0.9417], ["Zn", 0.5831, 0.9834, 0.4523], ["O", 0.7528, 0.4632, 0.195], ["O", 0.7331, 0.2078, 0.1498], ["Zn", 0.4644, 0.0877, 0.0055], ["O", 0.2467, 0.3278, 0.7013], ["O", 0.2444, 0.7316, 0.6439], ["Zn", 0.9079, 0.7556, 0.6676], ["Zn", 0.7994, 0.6103, 0.2203], ["Al", 0.941, 0.8989, 0.4625], ["Zn", 0.5913, 0.2475, 0.0945], ["O", 0.2958, 0.7844, 0.8588], ["O", 0.5932, 0.1778, 0.9527], ["O", 0.8807, 0.8337, 0.3581], ["Zn", 0.5489, 0.8659, 0.9146], ["O", 0.8474, 0.5875, 0.3699], ["Zn", 0.7104, 0.4114, 0.6759], ["Zn", 0.6755, 0.6523, 0.7858], ["O", 0.7324, 0.9717, 0.0759], ["O", 0.6528, 0.807, 0.4515], ["Al", 0.2266, 0.4392, 0.1343], ["O", 0.9674, 0.6312, 0.706], ["Zn", 0.1284, 0.4261, 0.7286], ["O", 0.4174, 0.9059, 0.2371], ["O", 0.3201, 0.7689, 0.0911], ["O", 0.4185, 0.4417, 0.3247], ["Zn", 0.8427, 0.6474, 0.9683], ["Zn", 0.565, 0.6459, 0.0058], ["O", 0.9962, 0.1087, 0.6799], ["O", 0.099, 0.8202, 0.767], ["O", 0.6561, 0.9946, 0.5831], ["O", 0.1786, 0.9733, 0.2491], ["O", 0.1254, 0.4588, 0.0376], ["Zn", 0.7376, 0.5515, 0.4618], ["O", 0.1089, 0.0665, 0.8512], ["Zn", 0.8833, 0.9899, 0.0193], ["O", 0.9449, 0.3157, 0.1615], ["O", 0.0749, 0.8523, 0.4504], ["Zn", 0.1414, 0.0512, 0.6856], ["Zn", 0.0907, 0.3593, 0.4813], ["O", 0.156, 0.5456, 0.8165], ["O", 0.9654, 0.3867, 0.7543], ["O", 0.0719, 0.1939, 0.3291], ["Zn", 0.3428, 0.6234, 0.321], ["O", 0.4397, 0.3982, 0.589], ["O", 0.7737, 0.7632, 0.1904], ["O", 0.7518, 0.767, 0.7159], ["O", 0.9297, 0.0356, 0.4357], ["O", 0.0798, 0.7727, 0.2314], ["O", 0.2707, 0.9689, 0.7135], ["O", 0.3249, 0.1693, 0.3142], ["Al", 0.236, 0.8361, 0.7398], ["O", 0.5926, 0.5803, 0.4799], ["Zn", 0.3958, 0.8494, 0.3955], ["Al", 0.3619, 0.6775, 0.5911], ["Al", 0.9773, 0.5475, 0.335], ["O", 0.9807, 0.2715, 0.5367], ["Zn", 0.8518, 0.2427, 0.0477], ["O", 0.4935, 0.1261, 0.7387], ["O", 0.4974, 0.6131, 0.1466]]}, "structure_after_r2scan": {"lattice_angstrom": [[12.186, 0.084, 0.12], [0.084, 12.573, 0.017], [0.12, 0.017, 12.682]], "sites_fractional": [["Zn", 0.5693, 0.2455, 0.8207], ["Zn", 0.9334, 0.8316, 0.2211], ["O", 0.5792, 0.3975, 0.0644], ["O", 0.7406, 0.5139, 0.779], ["O", 0.9576, 0.5481, 0.9452], ["O", 0.8102, 0.4512, 0.5611], ["O", 0.5619, 0.7225, 0.858], ["O", 0.2445, 0.3672, 0.4651], ["Zn", 0.3227, 0.1018, 0.4633], ["O", 0.892, 0.8735, 0.5846], ["O", 0.6591, 0.9635, 0.8487], ["Zn", 0.1881, 0.5436, 0.4863], ["O", 0.136, 0.1148, 0.0985], ["Zn", 0.1223, 0.647, 0.7171], ["O", 0.4274, 0.9653, 0.9249], ["O", 0.9944, 0.4091, 0.3614], ["O", 0.4209, 0.6109, 0.6975], ["Zn", 0.9334, 0.5098, 0.6397], ["Zn", 0.3648, 0.0327, 0.8046], ["Al", 0.1042, 0.9804, 0.1258], ["Zn", 0.1879, 0.1221, 0.9602], ["O", 0.2471, 0.5667, 0.1906], ["Zn", 0.4075, 0.6791, 0.8337], ["O", 0.4449, 0.7721, 0.535], ["Al", 0.2268, 0.7885, 0.9811], ["O", 0.5829, 0.801, 0.06], ["O", 0.4536, 0.3624, 0.8303], ["O", 0.0863, 0.6159, 0.3902], ["Zn", 0.7344, 0.8598, 0.5955], ["Zn", 0.9683, 0.2542, 0.6872], ["Zn", 0.4293, 0.0513, 0.264], ["Al", 0.5537, 0.7157, 0.4594], ["Zn", 0.8629, 0.4502, 0.8598], ["O", 0.3298, 0.1608, 0.9143], ["Zn", 0.5971, 0.0251, 0.7252], ["Zn", 0.4835, 0.4624, 0.1832], ["O", 0.7818, 0.2489, 0.378], ["O", 0.8195, 0.3854, 0.9964], ["O", 0.6448, 0.2784, 0.6877], ["O", 0.4912, 0.7126, 0.3361], ["Zn", 0.0659, 0.9205, 0.8798], ["Al", 0.7194, 0.8305, 0.0798], ["O", 0.4324, 0.995, 0.4221], ["O", 0.9711, 0.5662, 0.1912], ["Al", 0.1248, 0.7481, 0.3572], ["O", 0.7127, 0.5843, 0.0133], ["Zn", 0.4995, 0.7693, 0.189], ["Zn", 0.3155, 0.3273, 0.3256], ["Al", 0.3233, 0.3236, 0.5719], ["Zn", 0.4691, 0.4866, 0.4652], ["O", 0.3944, 0.2068, 0.5401], ["Zn", 0.031, 0.1406, 0.4699], ["O", 0.1787, 0.3492, 0.2296], ["O", 0.8525, 0.1353, 0.9506], ["Zn", 0.6655, 0.0656, 0.1902], ["Al", 0.0426, 0.3119, 0.2655], ["O", 0.1723, 0.0695, 0.5119], ["Zn", 0.1088, 0.6447, 0.148], ["Al", 0.711, 0.4556, 0.0633], ["Zn", 0.2785, 0.8482, 0.2065], ["O", 0.9104, 0.9484, 0.8752], ["Zn", 0.9446, 0.0941, 0.8277], ["O", 0.1488, 0.9046, 0.0121], ["Zn", 0.8025, 0.0984, 0.3804], ["Zn", 0.5224, 0.2268, 0.6145], ["O", 0.3603, 0.3956, 0.097], ["Zn", 0.1518, 0.9786, 0.3925], ["O", 0.8056, 0.7906, 0.9754], ["O", 0.3347, 0.5879, 0.4845], ["Zn", 0.3505, 0.6203, 0.0798], ["O", 0.6854, 0.0058, 0.332], ["O", 0.2686, 0.7575, 0.3417], ["O", 0.9644, 0.9581, 0.142], ["Zn", 0.7327, 0.8493, 0.3322], ["Zn", 0.4415, 0.4236, 0.9696], ["Zn", 0.7857, 0.8653, 0.8384], ["Zn", 0.9621, 0.449, 0.0831], ["Al", 0.1047, 0.5547, 0.9387], ["O", 0.0903, 0.4822, 0.5885], ["O", 0.4182, 0.5753, 0.947], ["Zn", 0.3334, 0.2607, 0.8062], ["Zn", 0.1952, 0.1499, 0.2341], ["O", 0.5126, 0.1158, 0.1463], ["Zn", 0.7839, 0.3231, 0.2472], ["O", 0.1395, 0.6761, 0.9962], ["Zn", 0.8574, 0.3374, 0.4672], ["Zn", 0.4413, 0.4688, 0.7254], ["Zn", 0.7021, 0.073, 0.9467], ["Zn", 0.5805, 0.976, 0.4627], ["O", 0.7447, 0.4646, 0.1976], ["O", 0.7286, 0.2089, 0.1549], ["Zn", 0.4567, 0.0896, 0.0024], ["O", 0.2482, 0.3162, 0.6939], ["O", 0.2369, 0.7288, 0.6428], ["Zn", 0.9381, 0.7805, 0.6894], ["Zn", 0.7927, 0.611, 0.2212], ["Al", 0.9451, 0.8968, 0.4611], ["Zn", 0.5858, 0.2471, 0.093], ["O", 0.2867, 0.7837, 0.8524], ["O", 0.588, 0.1797, 0.952], ["O", 0.8818, 0.8288, 0.3623], ["Zn", 0.5418, 0.865, 0.9189], ["O", 0.8438, 0.5888, 0.367], ["Zn", 0.7106, 0.4094, 0.6785], ["Zn", 0.6822, 0.6553, 0.7831], ["O", 0.7283, 0.9724, 0.0785], ["O", 0.6556, 0.8124, 0.4622], ["Al", 0.2284, 0.4367, 0.1333], ["O", 0.9686, 0.6359, 0.7069], ["Zn", 0.1293, 0.4176, 0.7275], ["O", 0.4247, 0.9003, 0.2366], ["O", 0.3195, 0.7715, 0.0819], ["O", 0.4215, 0.448, 0.3241], ["Zn", 0.8495, 0.6511, 0.9698], ["Zn", 0.5648, 0.6462, 0.0028], ["O", 0.986, 0.109, 0.6808], ["O", 0.0828, 0.8241, 0.7628], ["O", 0.6519, 0.9938, 0.5917], ["O", 0.183, 0.9724, 0.2443], ["O", 0.1281, 0.4555, 0.0358], ["Zn", 0.7405, 0.556, 0.4682], ["O", 0.1069, 0.072, 0.8471], ["Zn", 0.8838, 0.9905, 0.0223], ["O", 0.9436, 0.3156, 0.1658], ["O", 0.0834, 0.8515, 0.4429], ["Zn", 0.1357, 0.0527, 0.6801], ["Zn", 0.0897, 0.3618, 0.4846], ["O", 0.1656, 0.5347, 0.8155], ["O", 0.9639, 0.3859, 0.7527], ["O", 0.0705, 0.1927, 0.3274], ["Zn", 0.3562, 0.6164, 0.3169], ["O", 0.4439, 0.3991, 0.5896], ["O", 0.769, 0.7661, 0.1953], ["O", 0.7627, 0.7713, 0.7226], ["O", 0.9315, 0.0325, 0.4296], ["O", 0.0804, 0.7708, 0.2274], ["O", 0.2644, 0.9654, 0.7105], ["O", 0.3267, 0.1701, 0.3123], ["Al", 0.2249, 0.834, 0.7355], ["O", 0.5926, 0.5838, 0.493], ["Zn", 0.3946, 0.8453, 0.3923], ["Al", 0.3601, 0.6765, 0.5906], ["Al", 0.9766, 0.5471, 0.3314], ["O", 0.9797, 0.2707, 0.5365], ["Zn", 0.854, 0.2418, 0.0556], ["O", 0.4816, 0.1312, 0.7408], ["O", 0.4952, 0.6127, 0.1473]]}, "run_times": ["r²SCAN and HSE06 on the channel's crystal in our DFT code (4 atoms): 11 s on 16 vCPUs (Intel Xeon).", "melt, quench and vibrations of the glass with PET-MAD, 6 runs (147 atoms): 2,968 to 3,508 s each on 4 vCPUs (AMD EPYC, Intel Xeon).", "r²SCAN relaxation of the glass in our DFT code, 6 runs (147 atoms): 330 to 1,006 s each on 16 vCPUs (Intel Xeon).", "levels of the glass in our DFT code, once with HSE06 and twice with dielectric-dependent PBE0, 6 runs (147 atoms): 983 to 1,627 s each on 16 vCPUs (Intel Xeon).", "melt and quench of the insulator on the channel with PET-MAD, 10 runs (324 atoms): 798 to 3,679 s each on 16 vCPUs (AMD EPYC, Intel Xeon).", "r²SCAN relaxation of the stack in our DFT code, 10 runs (414 atoms): 394 to 1,467 s each on 16 vCPUs (Intel Xeon)."]}